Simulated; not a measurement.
{"formula": "KPt2S3", "space_group": "R-3m", "property": "lattice thermal conductivity", "of": {"temperature_K": 600}, "method": {"name": "the phonons' Boltzmann equation with three-phonon, four-phonon and isotope scattering, and wave-like tunnelling between branches, on forces from r²SCAN", "program": "The DFT code, phono3py 4.13 and FourPhonon 1.3, with our own scripts for the force constants", "known_error": "In our test of r²SCAN near 300 K on 44 crystals that are bonded in three dimensions, it lay typically 13% above single crystals' measured values and 50% above polycrystals', and one in ten was off by a factor of 2."}, "notes": ["The conductivity is a mean over directions, for the perfect lattice as it is at 0 K, whether or not that survives to this temperature.", "The force constants were fitted to the forces in 90 randomly displaced supercells, with Born charges found by perturbation theory with r²SCAN.", "The strongest bonds set the cubic forces' share, which says little of a loosely held atom.", "The carriers' medians are weighted by the heat that each mode carries, and that of the free path needn't be the product of the other two. These medians follow whichever modes still carry the heat, so more scattering can raise them.", "The carriers' speed along a direction is only its part that way, and the figures that name no direction are of the mean.", "Branches are counted from the lowest at each wavevector.", "The phonons' mesh has 729 wavevectors, and a listed mode's share of the heat is that of all its equivalent wavevectors together. The modes nearest Γ also stand for the longer waves that the mesh misses, so their shares, and those of the lowest frequencies, depend on the mesh. The four-phonon rates are sampled at random, so the lifetime and share of a mode that is scattered mostly that way can be far off.", "Tunnelling between branches is in the conductivity, and is left out of the shares of the heat and of the medians.", "An element's sites are numbered in the order in which the structure lists them.", "Wavevectors q are in the reciprocal axes of the conventional cell.", "The values leave out spin–orbit coupling.", "The remaining notes are on the crystal's structure and ground state.", "The gap in r²SCAN is typically 20 to 30% too narrow, by our tests."], "values": {"conductivity_W_per_m_K": 1.6, "conductivity_by_axis_W_per_m_K": {"a": 2.3, "b": 2.3, "c": 0.33}, "isotopically_pure_conductivity_W_per_m_K": 1.6, "conductivity_in_100_nm_grains_W_per_m_K": 1.3, "conductivity_by_axis_within_one_100_nm_grain_W_per_m_K": {"a": 1.8, "b": 1.8, "c": 0.28}, "frequency_below_which_heat_is_carried_in_100_nm_grains_cm-1": {"50%": 42, "90%": 171}, "percent_of_heat_by_the_lowest_three_branches_in_100_nm_grains": 62, "lattice_thermal_diffusivity_mm2_per_s": 0.94, "isochoric_heat_capacity_MJ_per_m3_K": 1.74, "heat_carriers": {"median_free_path_nm": 16, "median_speed_km_per_s": 2.1, "median_lifetime_ps": 7.1, "percent_of_heat_capacity_that_carries_half_the_heat": 1.1}, "heat_carriers_along_the_best_direction": {"median_speed_km_per_s": 1.8, "median_lifetime_ps": 6.9, "percent_of_heat_capacity_that_carries_half_the_heat": 0.72}, "heat_carriers_along_the_worst_direction": {"median_speed_km_per_s": 1.0, "median_lifetime_ps": 8.7, "percent_of_heat_capacity_that_carries_half_the_heat": 0.33}, "frequency_below_which_heat_is_carried_cm-1": {"50%": 37, "90%": 162}, "percent_of_heat_by_frequency_cm-1": {"0 to 20": 19, "20 to 40": 33, "40 to 60": 20, "60 to 80": 3, "80 to 100": 5, "100 to 120": 4, "120 to 140": 1, "140 to 160": 4, "160 to 180": 5, "over 180": 5}, "percent_of_heat_by_branch": {"1": 13, "2": 35, "3": 23, "4": 2, "5": 1, "6": 2, "7 to 36": 25}, "modes_that_carry_the_most_heat": [{"branch": 2, "at": "q = (1/9, 0, 0)", "equivalent_wavevectors": 6, "frequency_cm-1": 14, "speed_km_per_s": 2.3, "lifetime_ps": 100, "percent_of_heat": 8.1}, {"branch": 3, "at": "q = (1/9, 0, 0)", "equivalent_wavevectors": 6, "frequency_cm-1": 24, "speed_km_per_s": 3.9, "lifetime_ps": 26, "percent_of_heat": 6.0}, {"branch": 2, "at": "q = (0, 1/9, 1/3)", "equivalent_wavevectors": 6, "frequency_cm-1": 15, "speed_km_per_s": 2.1, "lifetime_ps": 52, "percent_of_heat": 3.0}, {"branch": 3, "at": "q = (1/9, 0, 1/3)", "equivalent_wavevectors": 6, "frequency_cm-1": 25, "speed_km_per_s": 3.6, "lifetime_ps": 12, "percent_of_heat": 2.1}, {"branch": 2, "at": "q = (1/9, 1/9, 1/3)", "equivalent_wavevectors": 12, "frequency_cm-1": 25, "speed_km_per_s": 2.4, "lifetime_ps": 17, "percent_of_heat": 2.0}, {"branch": 3, "at": "q = (1/9, 1/9, 1/3)", "equivalent_wavevectors": 12, "frequency_cm-1": 41, "speed_km_per_s": 3.5, "lifetime_ps": 7.4, "percent_of_heat": 1.9}, {"branch": 3, "at": "q = (0, 1/9, 1/3)", "equivalent_wavevectors": 6, "frequency_cm-1": 26, "speed_km_per_s": 3.7, "lifetime_ps": 11, "percent_of_heat": 1.9}, {"branch": 2, "at": "q = (1/9, 0, 1/3)", "equivalent_wavevectors": 6, "frequency_cm-1": 16, "speed_km_per_s": 2.2, "lifetime_ps": 29, "percent_of_heat": 1.8}], "heat_capacity_weighted_anharmonic_linewidth_percent_of_frequency": 3.0, "cubic_forces_at_classical_thermal_displacements_percent_of_harmonic": 23, "four_phonon_percent_of_heat_carrying_phonons_scattering": 19, "tunnelling_percent_of_conductivity": 10}, "structure": {"cell": {"a": 7.087, "c": 19.208}, "sites": [["K", "6c", 0, 0, 0.194], ["Pt", "3a", 0, 0, 0], ["Pt", "9e", 0.5, 0, 0], ["S", "18h", 0.1704, 0.8296, 0.0613]], "relaxed_in": "r²SCAN", "starting_structure": "a measured one from the Crystallography Open Database"}, "ground_state": {"method": "r²SCAN", "program": "dft", "energy_above_hull_meV_per_atom": 0, "magnetic_order": "none"}, "notes_on_the_results": {"notes": ["The conductivity would be 25% higher without four-phonon scattering, and 1% lower in the relaxation-time approximation.", "Our own correction for the longest sound waves, which phono3py's mesh samples poorly, gives 10% of the conductivity.", "The grains' walls are taken to scatter every phonon. The conductivity in grains includes 0.17 W/(m K) of tunnelling, which was calculated again with the walls' scattering added to the modes' widths. The values by axis within one grain include tunnelling.", "Tunnelling isn't calculated again for the mean values without four-phonon scattering and with one isotope of each element, but is held at 0.17 W/(m K).", "By the fitted force constants, the lowest optical mode at Γ is 51 cm⁻¹, with 67% of its kinetic energy on K and 28% on Pt (26% on Pt2); and the lowest mode of the waves that double the cell, at q = (0, 0, 3/2), is 16 cm⁻¹, moving the atoms mostly perpendicular to c, with 79% of its kinetic energy on Pt (58% on Pt2 and 21% on Pt1) and 20% on S. Under 40 cm⁻¹ the fit can be off by tens of cm⁻¹, and can hide a weak instability. A mode can be low because its atoms are heavy, so these shares needn't show which atom is held most loosely.", "A separate calculation of its harmonic spectrum, by frozen waves, found no imaginary mode at its own wavevectors."]}, "run_times": {"this_property": ["Drawing of randomly displaced supercells: 1 s on 4 vCPUs (AMD EPYC).", "r²SCAN single point, 86 runs: from 11 s (60 atoms, 6 k-points) to 26 s (60 atoms, 9 k-points) on 16 vCPUs, summing to 22 min.", "r²SCAN single point, 8 runs (36 atoms, 9 k-points): 22 to 30 s each on 4 vCPUs (AMD EPYC), summing to 3.8 min.", "r²SCAN DFPT permittivity and Born charges with their ground state (12 atoms, 108 k-points, further k-points of its own for the field's response): 24 s on 16 vCPUs (AMD EPYC).", "phono3py and FourPhonon, phonon Boltzmann transport with three-phonon scattering and randomly sampled four-phonon processes, after a fit of force constants to given forces (12 atoms, 729 three-phonon q-points): 3.8 min on 16 vCPUs (AMD EPYC).", "Together these used 7.2 vCPU-hours."]}}